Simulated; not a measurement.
{"formula": "BaThTe4", "space_group": "C2/m", "property": "relaxed structure and formation energy", "method": {"name": "r²SCAN+rVV10", "program": "our DFT code", "known_error": "On compounds with a large volume per atom in our tests, it missed measured formation enthalpies by 0.06 eV per atom and volumes by 1.7% on average. Its competing phases and elements may have used any of our builds. Put on one zero, their energies agreed within 0.13 meV per atom in nine of ten, but about one magnetic run in fifty ended in another state."}, "notes": ["A learned potential took the relaxation's first steps, and DFT finished it. No distortion of lower symmetry was looked for, except any that an order of spins or orbitals brings, so the crystal may be unstable against one.", "The values with spin–orbit coupling rest on a further run, with no atom moved. All the others leave it out. In our tests on ThN and ThTe, the coupling raised the formation energy by 0.01 eV per atom in our DFT code, but by 0.06 and 0.03 in VASP.", "The hull is built from a list of measured and predicted phases of these elements, in the same method. Most of those were relaxed by a learned potential and then loosely by DFT, which in a few left the potential's cell as it was.", "In our tests the cohesive energies of Th to Cm missed by up to 1 eV per atom.", "The states at the Fermi level are averaged over about 0.1 eV.", "A label such as Te1 counts that element's sites, in the structure's order.", "The formation energy is relative to bcc Ba, fcc Th and trigonal Te.", "A real form can lie above another if it is made at high pressure or temperature. DFT can also misrank two forms, as r²SCAN puts rutile above anatase, and hcp Co above bcc.", "Thorium has no stable isotope, so this crystal is radioactive."], "structure": {"cell": {"a": 16.142, "b": 6.482, "c": 10.417, "beta": 128.94}, "sites": [["Ba", "4i", 0.0983, 0, 0.3035], ["Th", "4i", 0.3584, 0, 0.2199], ["Te", "4i", 0.1014, 0, 0.6523], ["Te", "4i", 0.3872, 0, 0.5552], ["Te", "8j", 0.1417, 0.2505, 0.0458]], "relaxed_in": "r²SCAN+rVV10", "before_relaxation": {"source": "a calculated one from the Materials Project", "space_group": "C2/m", "cell": {"a": 16.357, "b": 6.513, "c": 10.56, "beta": 129.14}, "sites": [["Ba", "4i", 0.0986, 0, 0.3036], ["Th", "4i", 0.3584, 0, 0.2194], ["Te", "4i", 0.1004, 0, 0.6517], ["Te", "4i", 0.3888, 0, 0.5527], ["Te", "8j", 0.1429, 0.2499, 0.0445]]}}, "values": {"formation_energy_eV_per_atom": -1.479, "energy_above_hull_meV_per_atom": 9, "cohesive_energy_eV_per_atom": 4.58, "band_gap_eV": 0.0, "states_at_fermi_level_per_eV_per_atom": 0.09, "unenhanced_sommerfeld_coefficient_mJ_per_K2_per_mol_of_atoms": 0.2, "density_g_per_cm3": 6.89, "volume_Å3_per_atom": 35.33, "magnetic_order": "none", "formation_energy_with_spin_orbit_eV_per_atom": -1.474, "band_gap_with_spin_orbit_eV": 0.0, "states_at_fermi_level_with_spin_orbit_per_eV_per_atom": 0.09, "dimensions_of_bonding": 3, "is_polar": false, "nearest_neighbours_Å": {"Te–Te": 2.78, "Th–Te": 3.19, "Ba–Te": 3.51}, "neighbours": {"Ba": "9 Te at 3.51 to 3.64 Å", "Th": "8 Te at 3.19 to 3.41 Å", "Te1": "1 Te at 2.78 Å, 2 Th at 3.41 Å and 2 Ba at 3.53 and 3.60 Å", "Te2": "2 Th at 3.20 and 3.22 Å and 3 Ba (2 at 3.51 and 1 at 3.64 Å)", "Te3": "2 Th at 3.19 and 3.20 Å, 2 Te at 3.24 and 3.25 Å and 2 Ba at 3.56 and 3.63 Å"}, "lowest_mixture_of_other_formulas": [{"formula": "ThTe3", "space_group": "P2_1/m", "share_of_atoms": 0.667, "formation_energy_eV_per_atom": -1.141, "structure_is_from": "the Materials Project"}, {"formula": "BaTe", "space_group": "Fm-3m", "share_of_atoms": 0.333, "formation_energy_eV_per_atom": -2.114, "structure_is_from": "the Materials Project"}], "energy_above_that_mixture_meV_per_atom": -14}, "notes_on_the_results": {"notes": ["Through its 9 Te, Ba shares faces with 1 Ba and 3 Th, edges with 3 Ba and 3 Th, and corners with 2 Ba and 3 Th. Through its 8 Te, Th shares faces with 3 Ba, edges with 3 Ba and 3 Th, and corners with 3 Ba and 2 Th.", "The crystal lies 9 meV per atom above another structure of this formula, one from our own calculations in space group P2_1. That structure has a formation energy of −1.489 eV per atom and 33.6 Å³ per atom, and is listed with 12 atoms in its primitive cell. On its own mesh of k-points, that structure's gap is 0.4 eV in r²SCAN+rVV10 (a full calculation, which looks between those k-points, may find it up to 1 eV narrower, or closed).", "The relaxed crystal is itself among the listed phases, one from the Materials Project, and the Materials Project or the COD lists a sample in its space group.", "No moments survive from a start with parallel spins."]}, "run_times": {"relaxation_and_ground_state": ["Our DFT code, r²SCAN+rVV10 single point (12 atoms, 24 k-points, spin-polarised): 25 s on 4 vCPUs (AMD EPYC).", "Our DFT code, r²SCAN+rVV10 single point, 2 runs (12 atoms, 96 k-points, light settings): 9 s and 14 s (spin-polarised) on 16 vCPUs (AMD EPYC).", "Our DFT code, r²SCAN+rVV10 relaxation, 2 runs (12 atoms, 8 steps): 26 s (96 k-points) and 51 s (240 k-points) on 16 vCPUs (AMD EPYC).", "Our DFT code, r²SCAN+rVV10 single point with band energies (12 atoms, 108 k-points, bands at 157 k-points): 23 s on 16 vCPUs (AMD EPYC).", "Our DFT code, r²SCAN+rVV10 single point with density of states (12 atoms, 45 k-points, 360-point k-mesh for the density of states): 16 s on 16 vCPUs (AMD EPYC).", "Our DFT code, r²SCAN+rVV10+SOC single point with density of states (12 atoms, 45 k-points, 360-point k-mesh for the density of states): 64 s on 16 vCPUs (AMD EPYC).", "Together these used 56 vCPU-minutes."]}}